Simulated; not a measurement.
{"formula": "SrGd2O4", "space_group": "Pnma", "property": "effective masses", "method": {"name": "r²SCAN without spin–orbit coupling or phonons, as the bare bands' conductivity masses, averaged over each edge's carriers at 300 K", "program": "The DFT code and BoltzTraP2 26.3.1"}, "notes": ["A carrier's mass is the harmonic mean over directions.", "The distance to the next band is the least at one k-point, among the states within 0.1 eV of the edge.", "Spin–orbit coupling on its heavy atoms can change the masses markedly.", "The moments are held in their order, which a real crystal may have lost at 300 K. Another order, even of nearly the same energy, can halve or double a heavy mass.", "The remaining notes are on the crystal's structure and ground state.", "The gap in r²SCAN is typically 20 to 30% too narrow, by our tests.", "r²SCAN can choose the wrong magnetic order, or give one to a crystal that really has none."], "caution": "Some of these results are doubtful; see the notes after them.", "values": {"electron_mass_mₑ": 1.1, "electron_masses_by_direction_mₑ": {"along b": 0.68, "along c": 1.3, "along a": 1.6}, "electron_density_of_states_mass_mₑ": 1.1, "effective_density_of_conduction_states_at_300_K_per_cm3": 2.8e+19, "conduction_bottom_at": "Γ", "distance_to_the_next_conduction_band_of_its_spin_eV": 0.26, "hole_mass_mₑ": 5.5, "hole_masses_by_direction_mₑ": {"along a": 4.5, "along b": 5.8, "along c": 6.6}, "hole_density_of_states_mass_mₑ": 6.7, "effective_density_of_valence_states_at_300_K_per_cm3": 4.3e+20, "valence_top_at": "Γ", "distance_to_the_next_valence_band_of_its_spin_eV": 0.0}, "structure": {"cell": {"a": 10.131, "b": 3.47, "c": 12.054}, "sites": [["Sr", "4c", 0.2508, 0.25, 0.1487], ["Gd", "4c", 0.4176, 0.25, 0.3888], ["Gd", "4c", 0.4255, 0.25, 0.8875], ["O", "4c", 0.009, 0.25, 0.2841], ["O", "4c", 0.1302, 0.25, 0.5185], ["O", "4c", 0.2146, 0.25, 0.8195], ["O", "4c", 0.4273, 0.25, 0.5794]], "relaxed_in": "r²SCAN", "starting_structure": "a measured one from the Crystallography Open Database"}, "ground_state": {"method": "r²SCAN", "program": "dft", "energy_above_hull_meV_per_atom": 0, "magnetic_order": "antiferromagnetic"}, "notes_on_the_results": {"on_the_method": {"known_error": "We have no test on magnets or on bands as narrow as its holes', whose masses depend strongly on the functional, and whose real carriers often hop as small polarons."}}, "run_times": {"this_property": ["r²SCAN single point with band energies, 8 runs (28 atoms, 108 k-points, spin-polarised): from 1.7 min (bands at 1 k-point) to 7.3 min (bands at 160 k-points) on 16 vCPUs, summing to 42 min.", "BoltzTraP2, band interpolation and Boltzmann transport (28 atoms, 26 bands, 284 irreducible k-points): 6 s on 4 vCPUs (AMD EPYC).", "Together these used 11 vCPU-hours."]}}